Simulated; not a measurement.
{"formula": "ZrTiAl", "space_group": "Cmcm", "property": "electric field gradients and quadrupole couplings", "method": {"name": "r²SCAN", "program": "dft", "known_error": "In our tests on 74 crystals, none a known magnet or with a U, 83 quadrupole couplings lay typically 10% from the measured ones, but small ones can be far off, and in four salts with nearly degenerate d orbitals Fe's Mössbauer splittings were mostly 1.6 to 3 times too large."}, "notes": ["The gradients are for atoms at rest. Vzz is the tensor's principal value of largest size. A coupling is the size of eQVzz/h, for the isotope's tabulated quadrupole moment Q (Stone, IAEA, INDC(NDS)-0833, 2021).", "The gradients are those of the magnetic state, whose order, uneven filling of the orbitals or slight distortion can give a site a gradient or an asymmetry that the structure's symmetry forbids. Where it makes a site's atoms differ, the largest is given. An NQR line leaves out the hyperfine field of that order, which would split it."], "caution": "Some of these results are doubtful; see the notes after them.", "values": {"sites": {"Zr": {"Vzz_1e21_V_per_m2": -5.48, "asymmetry": 0.31, "isotope": "91Zr", "quadrupole_coupling_size_MHz": 23.3, "highest_NQR_line_MHz": 6.87}, "Ti": {"Vzz_1e21_V_per_m2": 1.75, "asymmetry": 0.36, "isotope": "49Ti", "quadrupole_coupling_size_MHz": 10.5, "highest_NQR_line_MHz": 2.21}, "Al": {"Vzz_1e21_V_per_m2": 2.22, "asymmetry": 0.43, "Vzz_axis": "along a", "isotope": "27Al", "quadrupole_coupling_size_MHz": 7.87, "highest_NQR_line_MHz": 2.28}}}, "structure": {"cell": {"a": 3.174, "b": 14.792, "c": 4.766}, "sites": [["Zr", "4c", 0, 0.0686, 0.25], ["Ti", "4c", 0, 0.7344, 0.25], ["Al", "4c", 0, 0.3874, 0.25]], "relaxed_in": "r²SCAN", "starting_structure": "a calculated one from the Alexandria database"}, "ground_state": {"method": "r²SCAN", "program": "dft", "energy_above_hull_meV_per_atom": 43, "magnetic_order": "antiferromagnetic"}, "notes_on_the_results": {"notes": ["By Löwdin's projections, Al's p orbital along the axis of Vzz holds 0.74 electrons, and the two across it 0.92 each on average. These counts move charge from anions to cations, so they compare only between sites with like neighbours, and to about 0.03 electron. In our tests an imbalance of under 0.2 electron followed the gradient poorly.", "At Zr and Ti, a coarser mesh of k-points may change the gradient by up to a quarter, or by 0.04 × 10²¹ V/m² where it is small.", "The remaining notes are on the crystal's structure and ground state.", "Another structure of this formula, one from Alexandria in space group P6_3/mmc, lies 8 meV per atom below the crystal.", "Only some starts reach its moments, and DFT often gives such a metal moments that the real one lacks, so this one's may not be real.", "In its magnetic order, a distortion strains the crystal by up to 0.3%, which is averaged out in the structure that is given."]}, "run_times": {"this_property": ["r²SCAN single point with electric field gradients, 2 runs (12 atoms, spin-polarised): 1.8 min (432 k-points) and 3.8 min (924 k-points) on 16 vCPUs (Intel Xeon).", "r²SCAN single point (12 atoms, 486 k-points, spin-polarised): 1.9 min on 16 vCPUs (AMD EPYC).", "Together these used 2.0 vCPU-hours."]}}